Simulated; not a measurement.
{"formula": "ScHf3Zr2", "space_group": "P-62m", "property": "Bader charges", "method": {"name": "r²SCAN, with Bader's analysis of the density", "program": "our DFT code", "known_error": "In our tests on over 100 crystals, our DFT code's and VASP's mean charges of an element differed by 0.01 e in the median, and by about 0.3 e at most, in perchlorates, where our DFT code's match a calculation with all the electrons."}, "notes": ["A Bader charge is not an oxidation state: in a salt it's usually smaller, and in an alloy it also counts how the atoms share the space.", "Our own script averages the atoms' charges, and gives any maximum of the density on a bond between two like atoms of a non-metal or metalloid to those atoms.", "Electrons between the atoms, as in an electride, count as an atom's unless the density has a maximum there.", "The values leave out spin–orbit coupling."], "values": {"mean_charges_e": {"Sc": 1.22, "Hf": -0.4, "Zr": 0.0}, "mean_basin_volumes_Å3": {"Sc": 13.1, "Hf": 25.9, "Zr": 23.3}, "electrons_outside_the_atoms_per_formula_unit": 0.02}, "structure": {"cell": {"a": 5.59, "c": 5.083}, "sites": [["Sc", "1a", 0, 0, 0], ["Hf", "3g", 0.3366, 0, 0.5], ["Zr", "2c", "1/3", "2/3", 0]], "relaxed_in": "r²SCAN", "starting_structure": "a calculated one, made by putting other elements into a structure from the Materials Project or the Crystallography Open Database and relaxing it with the learned potential PET-OMat"}, "ground_state": {"method": "r²SCAN", "program": "our DFT code", "energy_above_hull_meV_per_atom": 13, "magnetic_order": "none"}, "notes_on_the_results": {"notes": ["The density has maxima away from the nuclei, whose 0.02 electrons per formula unit belong to no atom."]}, "run_times": {"this_property": ["Our DFT code, r²SCAN single point with Bader charges (6 atoms, 810 k-points): 33 s on 4 vCPUs (AMD EPYC)."]}}